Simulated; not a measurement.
{"formula": "FePdPt2O6", "space_group": "Cmmm", "property": "magnetic ordering temperature, exchange couplings and magnons", "method": {"name": "r²SCAN+U (U = 2.5 eV on Fe) fit to collinear orders' energies, with a classical Monte Carlo", "program": "The DFT code and UppASD 6.0.2", "known_error": "On oxides and fluorides with a U it was mostly too low, and came within a quarter of the measured ordering temperature for 7 of 9 in our first test but only 1 of 11 in a second, where it gave 0.1 to 2 times the measured one, and it was far too high for a ferromagnetic iodide."}, "notes": ["The couplings are from the energies of collinear orders, with the relaxed crystal held. 16 runs were made, in cells of up to 40 atoms. The k-meshes have 45 to 105 points.", "The magnons are from linear spin-wave theory without anisotropy.", "The Curie–Weiss temperature is much rougher than an ordering temperature, and can have the wrong sign where couplings compete.", "A coupling's neighbours are the number of such pairs that an atom of its first site has, on average.", "With the same couplings, quantum spins S would have mean-field and Curie–Weiss temperatures (S + 1)/S times as large as these classical ones.", "With a U the couplings and magnons may still be too strong. Classical spins order too low, which can hide that in the temperature.", "The values leave out spin–orbit coupling.", "The remaining notes are on the crystal's structure and ground state.", "In our tests on oxides, the gap in r²SCAN with a U missed measured ones by 0.5 eV on average, and was about as often too wide as too narrow.", "r²SCAN+U can choose the wrong magnetic order, or give one to a crystal that really has none."], "caution": "Some of these results are doubtful; see the notes after them.", "values": {"neel_temperature_K": 10, "mean_field_temperature_K": 18, "curie_weiss_temperature_K": -20, "model_keeps_the_order": true, "magnon_bandwidth_meV": 2.7, "fastest_magnon_speed_km_per_s": 1.1, "slowest_magnon_speed_km_per_s": 0.48, "mean_spins_with_what_they_induce_μB": {"Fe": 4.0}, "chief_couplings": [{"pair": "Fe–Fe", "distance_Å": 3.15, "neighbours": 2, "spins": "opposed", "J_meV": -1.8}, {"pair": "Fe–Fe", "distance_Å": 6.14, "neighbours": 4, "spins": "opposed", "J_meV": -0.33}, {"pair": "Fe–Fe", "distance_Å": 6.31, "neighbours": 2, "spins": "parallel", "J_meV": -0.21}, {"pair": "Fe–Fe", "distance_Å": 6.9, "neighbours": 8, "spins": "parallel", "J_meV": 0.06}, {"pair": "Fe–Fe", "distance_Å": 7.1, "neighbours": 2, "spins": "parallel", "J_meV": -0.14}]}, "structure": {"cell": {"a": 7.1, "b": 10.017, "c": 3.155}, "sites": [["Fe", "2a", 0, 0, 0], ["Pd", "2b", 0.5, 0, 0], ["Pt", "4f", 0.25, 0.25, 0.5], ["O", "4j", 0, 0.151, 0.5], ["O", "8p", 0.2113, 0.372, 0]], "relaxed_in": "r²SCAN+U (U = 2.5 eV on Fe)", "starting_structure": "a calculated one from the Open Quantum Materials Database"}, "ground_state": {"method": "r²SCAN+U", "program": "dft", "energy_above_hull_meV_per_atom": 8, "magnetic_order": "antiferromagnetic"}, "notes_on_the_results": {"notes": ["They are fitted to E = −Σ J e·e over pairs of unit vectors, so a positive J favours parallel spins. There are 5 couplings, out to 7.1 Å, which take in those of longer bonds. The fit misses the energies by 0.09 meV per spin, where those energies span 5.0 meV per spin. So large a misfit could hide weak couplings that matter, so the results are rough.", "All of one atom's couplings add up to: Fe +4.69 meV. In such a sum each counts as positive where it favours this order. In the model, parallel spins lie 4.9 meV per spin above this order, with the structure held.", "In the model this order is stable against every small turn, so no spiral, canting or other order lies lower."]}, "run_times": {"this_property": ["r²SCAN+U single point, 4 runs (20 atoms, spin-polarised): from 22 s (75 k-points) to 27 s (84 k-points) on 4 vCPUs (AMD EPYC), summing to 96 s.", "r²SCAN+U single point, 12 runs (spin-polarised): from 9 s (20 atoms, 105 k-points) to 31 s (40 atoms, 48 k-points) on 16 vCPUs (AMD EPYC), summing to 3.6 min.", "UppASD, classical Heisenberg Monte Carlo temperature scan with the model's ground state and spin waves (2 spins and 18 couplings per cell, supercells of some thousands of spins): 25 s on 16 vCPUs (Intel Xeon).", "Together these used 71 vCPU-minutes."]}}